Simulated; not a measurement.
{"formula": "Li2UBr6", "space_group": "C2/m", "property": "magnetic ground state among collinear orders", "method": {"name": "r²SCAN+U (U = 1 eV on uranium)", "program": "dft", "known_error": "On oxides and halides of Ce and uranium we have tested it on only two measured magnets, which are too few to give its error."}, "notes": ["The moments are spins alone, and a site's is that within a sphere whose radius is about 0.4 of its atom's shortest bond.", "The values with spin–orbit coupling rest on a further run, with no atom moved and the spins started along c. All the others leave it out. A small change in an actinide's spin doesn't show that the coupling matters little.", "The moments on uranium are the spins alone, without the orbital moment, which opposes the spin and is usually as large or larger. The real moments on uranium, and their order, may be quite different, or they may vanish.", "In our tests on UO₂, CeO₂ and CeF₃, the gap in r²SCAN+U was about 1 to 3 eV too narrow (against the measured gaps in Chen and Kaltsoyannis, J. Phys. Chem. C 126, 11426, 2022; Lukens et al., Chemical Science, 2023; and Itoh et al., Journal of Luminescence, 2009).", "With spin–orbit coupling a gap in r²SCAN+U is usually too narrow, so it needn't be nearer the real one than the gap without."], "caution": "Some of these results are doubtful; see the notes after them.", "structure": {"cell": {"a": 7.007, "b": 11.881, "c": 6.995, "beta": 110.96}, "sites": [["Li", "4g", 0, 0.1566, 0], ["U", "2c", 0, 0, 0.5], ["Br", "4i", 0.24, 0, 0.2535], ["Br", "8j", 0.2315, 0.1655, 0.7641]], "relaxed_in": "r²SCAN+U (U = 1 eV on uranium)", "starting_structure": "a calculated one from the Open Quantum Materials Database"}, "values": {"magnetic_order": "ferromagnetic", "kind_of_order_is_decided_in_this_method": false, "net_moment_μB_per_formula_unit": 2.0, "magnetisation_T": 0.086, "site_moments_μB": {"U": 1.97}, "with_spin_orbit": {"sizes_of_spin_moments_μB": {"U": 1.85}, "net_spin_moment_μB_per_formula_unit": 1.9}, "without_it_on_the_same_k_points": {"sizes_of_spin_moments_μB": {"U": 1.97}, "net_spin_moment_μB_per_formula_unit": 2.0}, "list_of_orders": [{"order": "spins opposed in all of the U–U pairs at 6.90 Å and half at 7.00 Å", "energy_meV_per_magnetic_atom": -1.0}, {"order": "spins opposed in half of the U–U pairs at 6.90 Å and half at 7.00 Å", "energy_meV_per_magnetic_atom": -0.2}, {"order": "spins opposed in half of the U–U pairs at 6.90 Å and all at 7.00 Å", "energy_meV_per_magnetic_atom": -0.2}, {"order": "spins opposed in all of the U–U pairs at 6.90 Å and none at 7.00 Å", "energy_meV_per_magnetic_atom": -0.1}, {"order": "parallel spins", "energy_meV_per_magnetic_atom": 0}]}, "ground_state": {"method": "r²SCAN+U", "program": "dft", "energy_above_hull_meV_per_atom": 22}, "notes_on_the_results": {"notes": ["By their coarse meshes of k-points, the list's energies can be several meV off.", "The crystal lies 22 meV per atom above another structure of this formula, one from the Materials Project in space group P-31c.", "The magnetic order is undecided, since the lowest states are too close to rank with confidence. One of them has opposed spins and no net moment, and the values are for another.", "No state is clearly lower than this one, of those found from seven collinear starts. The list's distances and energies, per U, are from rougher runs with fewer k-points, on the structure relaxed from parallel spins. With the full k-points, and relaxed only where that promised a gain, the best other state lies 0.2 meV per U lower. That is so slight that parallel spins are shown by convention. The gap depends on the order: in r²SCAN+U and on the same k-points, another state, with opposed spins and no net moment, has a gap that is 0.14 eV wider. The list leaves out further states, from −0.1 up.", "The electrons with a U may settle in several states, and this is the lowest that a search found in this cell."]}}